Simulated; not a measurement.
{"formula": "Sr2Ca3Mg3", "space_group": "Immm", "property": "orbital make-up of the electronic states", "method": {"name": "r²SCAN, with Löwdin's projections of the states", "program": "our DFT code", "known_error": "In our tests on 61 crystals, our DFT code and VASP agreed within 0.05 eV on a centre and 1 point on a share nine times in ten, but another choice of orbitals often changes a share by 10 to 60% of itself, and typically moves a centre by 0.1 eV, or by 0.3 for an early metal's d and 0.7 for a metal's p."}, "notes": ["Our DFT code projects the states on free atoms' orbitals, made orthogonal by Löwdin's method, and our own script averages over energy, so counts and shares are approximate.", "Densities of states are of both spins, and are converged to about 5%, except beside narrow peaks and in dips. Those at the Fermi level are averaged over about 0.1 eV, so beside a steep edge they take in its tail.", "The rest of the states lies in shells that aren't named, such as most elements' outer s, or in no orbital, as between the atoms. Most metals' empty p shells aren't projected on, so their neighbours' counts and shares take in part of that weight.", "The empty d shells of Sr and Ca are projected on for the shares, and not for the counts.", "The d shells of Sr and Ca are wide enough to take in part of the neighbours' states, so their weight at the Fermi level can be too high."], "caution": "The crystal's structure or ground state is in some doubt; see the notes after the results.", "values": {"states_at_the_fermi_level_per_eV_per_atom": 0.73, "mean_states_per_eV_per_atom_in_ranges_from_the_fermi_level": {"−1.5 to 0 eV": 0.68, "−0.3 to 0 eV": 0.82, "0 to 0.3 eV": 0.83, "0 to 1.5 eV": 0.83}, "shares_at_the_fermi_level_percent": {"Ca 3d": 35, "Sr 4d": 29, "the rest": 36}, "states_at_the_fermi_level_per_eV_per_atom_of_its_element": {"Sr 4d": 0.85, "Ca 3d": 0.68}}, "structure": {"cell": {"a": 4.26, "b": 5.811, "c": 23.95}, "sites": [["Sr", "4i", 0, 0, 0.2275], ["Ca", "2a", 0, 0, 0], ["Ca", "4j", 0.5, 0, 0.385], ["Mg", "2c", 0.5, 0.5, 0], ["Mg", "4j", 0.5, 0, 0.1093]], "relaxed_in": "r²SCAN", "starting_structure": "a calculated one from the Alexandria database"}, "ground_state": {"method": "r²SCAN", "program": "our DFT code", "energy_above_hull_meV_per_atom": 85, "magnetic_order": "ferromagnetic", "kind_of_order_is_decided_in_this_method": false}, "notes_on_the_results": {"notes": ["This analysis names no shell of its elements.", "Within 1.5 eV of the Fermi level the density of states, per eV and atom and averaged over about 0.1 eV, is highest (0.91) at −0.25 eV. Within 1.5 eV of the Fermi level it is lowest (0.49) at the lower end of that range.", "The remaining notes are on the crystal's structure and ground state.", "DFT often gives a metal weak moments that the real one lacks, so this one's may not be real."]}, "run_times": {"this_property": ["Our DFT code, r²SCAN single point with density of states, 2 runs (8 atoms, 9×9×9 k-mesh, 16×16×16 k-mesh for the density of states, spin-polarised): 2.5 to 3.2 min each on 16 vCPUs (AMD EPYC)."]}}